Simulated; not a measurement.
{"material": "amorphous Nb₀.₈Ti₀.₂O₁.₄₆N₀.₆₃ on 4H-SiC", "family": "amorphous insulators on GaN and silicon carbide", "design": {"channel": "4H-SiC", "host": "Nb", "guest": "Ti", "share": 0.2, "nitrogen": 0.3}, "what": "one periodic stack of amorphous Nb₀.₈Ti₀.₂O₁.₄₆N₀.₆₃ and 4H-SiC(0001), with two interfaces", "formula": "Nb24Ti6C120H24N22O51Si120", "method": "Quenched from the melt with the learned potential PET-MAD, and partly relaxed in r²SCAN with the channel's inner planes held. The barriers use this stack's line-up, HSE06 edges for the channel, and dielectric-dependent PBE0 edges for the vibrating glass. The channel is two mirrored halves, whose backs are capped with hydrogen and face each other across a gap.", "check_against_measurements": {"summary": "Barriers for holes were compared with 18 photoemission values from three groups, mostly of simple oxides on GaN. A change of insulator within one group's values was 0.63 eV off, against 1.03 eV for predicting no change, but among the metal oxides alone it was hardly better than predicting no change. Barriers for electrons failed the same check (1.6 eV off, no better than no change), and oxynitrides, the interface's own dipole and the other properties are unchecked.", "properties": {"barrier for holes": {"bar": "missed, with an error in a change of 0.63 eV, where 0.5 was allowed and predicting no change gives 1.03", "least_change_taken_as_resolved": "0.65 eV"}}, "failed": {"barrier for electrons": "an error in a change of 1.63 eV, against a bar of 0.50 and 1.60 for predicting no change"}}, "known_limit": "Against 12 measured cases on GaN and SiC, ten of this method's conduction edges were within about 0.8 eV, as often high as low. MgO's was about 3 eV too low, and that of an oxide of Al and Ti 1.5 eV too high. So a change in the barrier for electrons between insulators was no better than predicting none.", "caveats": ["By our own rule, a cell is partly crystallised if its cations' strongest Bragg peak is over half a perfect crystal's. Glassy ones have 0.15 to 0.4 of it, and some lie between.", "The hybrid's gaps of these glasses can miss those of real films by about 2 eV either way. Silica's is 9.9 eV against a measured 8.9 (Afanas'ev and Stesmans, 2000), and MgO's barriers on GaN are 2.3 eV for holes and 0.1 for electrons, against a measured 1.2 and 2.8 (Supardan and colleagues, 2019)."], "quench_ps": 13.8, "partly_crystallised": false, "strongest_bragg_peak_of_the_cations": 0.298, "barriers_ev": {"electrons": -0.845, "holes": 1.009}, "r2scan_gap_at_one_k_point_ev": 1.713, "largest_force_left_ev_angstrom": 0.04, "structure_from_learned_potential": {"lattice_angstrom": [[9.228, 5.328, 0.0], [-9.228, 5.328, 0.0], [0.0, 0.0, 43.333]], "sites_fractional": [["Si", 0.9954, 0.499, 0.6325], ["Si", 0.1645, 0.8376, 0.6325], ["Si", 0.9972, 0.9978, 0.6334], ["Si", 0.1607, 0.3337, 0.6332], ["Si", 0.3335, 0.6715, 0.6324], ["Si", 0.3316, 0.1695, 0.6328], ["Si", 0.4959, 0.5007, 0.6324], ["Si", 0.6669, 0.8383, 0.6327], ["Si", 0.4946, 0.0012, 0.6327], ["Si", 0.6638, 0.3379, 0.6331], ["Si", 0.8343, 0.6688, 0.6329], ["Si", 0.833, 0.1691, 0.6334], ["C", 0.1644, 0.6685, 0.6188], ["C", 0.3303, 0.0027, 0.6176], ["C", 0.1638, 0.1677, 0.6191], ["C", 0.3297, 0.5016, 0.6188], ["C", 0.4988, 0.8361, 0.6175], ["C", 0.4975, 0.3351, 0.6178], ["C", 0.6655, 0.6681, 0.6193], ["C", 0.8339, 0.0031, 0.6184], ["C", 0.6645, 0.1691, 0.6195], ["C", 0.8309, 0.5012, 0.618], ["C", 0.9981, 0.8339, 0.6174], ["C", 0.9973, 0.3347, 0.6175], ["Si", 0.1662, 0.667, 0.5747], ["Si", 0.3327, 0.0004, 0.5743], ["Si", 0.1659, 0.1666, 0.5749], ["Si", 0.3325, 0.5002, 0.5747], ["Si", 0.4997, 0.8338, 0.5743], ["Si", 0.4996, 0.3334, 0.5744], ["Si", 0.6666, 0.6669, 0.5749], ["Si", 0.8337, 0.0007, 0.5747], ["Si", 0.6663, 0.1671, 0.575], ["Si", 0.8329, 0.5001, 0.5744], ["Si", 0.9996, 0.8334, 0.5743], ["Si", 0.9995, 0.3335, 0.5744], ["C", 0.1667, 0.5, 0.5599], ["C", 0.3333, 0.8333, 0.5599], ["C", 0.1667, 1.0, 0.5599], ["C", 0.3333, 0.3333, 0.5599], ["C", 0.5, 0.6667, 0.5599], ["C", 0.5, 0.1667, 0.5599], ["C", 0.6667, 0.5, 0.5599], ["C", 0.8333, 0.8333, 0.5599], ["C", 0.6667, 1.0, 0.5599], ["C", 0.8333, 0.3333, 0.5599], ["C", 0.0, 0.6667, 0.5599], ["C", 0.0, 0.1667, 0.5599], ["Si", 0.1667, 0.5, 0.5162], ["Si", 0.3333, 0.8333, 0.5162], ["Si", 0.1667, 1.0, 0.5162], ["Si", 0.3333, 0.3333, 0.5162], ["Si", 0.5, 0.6667, 0.5162], ["Si", 0.5, 0.1667, 0.5162], ["Si", 0.6667, 0.5, 0.5162], ["Si", 0.8333, 0.8333, 0.5162], ["Si", 0.6667, 1.0, 0.5162], ["Si", 0.8333, 0.3333, 0.5162], ["Si", 0.0, 0.6667, 0.5162], ["Si", 0.0, 0.1667, 0.5162], ["C", 0.1667, 0.6667, 0.5016], ["C", 0.3333, 0.0, 0.5016], ["C", 0.1667, 0.1667, 0.5016], ["C", 0.3333, 0.5, 0.5016], ["C", 0.5, 0.8333, 0.5016], ["C", 0.5, 0.3333, 0.5016], ["C", 0.6667, 0.6667, 0.5016], ["C", 0.8333, 0.0, 0.5016], ["C", 0.6667, 0.1667, 0.5016], ["C", 0.8333, 0.5, 0.5016], ["C", 0.0, 0.8333, 0.5016], ["C", 0.0, 0.3333, 0.5016], ["Si", 0.1667, 0.6667, 0.4581], ["Si", 0.3333, 0.0, 0.4581], ["Si", 0.1667, 0.1667, 0.4581], ["Si", 0.3333, 0.5, 0.4581], ["Si", 0.5, 0.8333, 0.4581], ["Si", 0.5, 0.3333, 0.4581], ["Si", 0.6667, 0.6667, 0.4581], ["Si", 0.8333, 0.0, 0.4581], ["Si", 0.6667, 0.1667, 0.4581], ["Si", 0.8333, 0.5, 0.4581], ["Si", 0.0, 0.8333, 0.4581], ["Si", 0.0, 0.3333, 0.4581], ["C", 1.0, 0.5, 0.4437], ["C", 0.1667, 0.8333, 0.4437], ["C", 0.0, 0.0, 0.4437], ["C", 0.1667, 0.3333, 0.4437], ["C", 0.3333, 0.6667, 0.4437], ["C", 0.3333, 0.1667, 0.4437], ["C", 0.5, 0.5, 0.4437], ["C", 0.6667, 0.8333, 0.4437], ["C", 0.5, 1.0, 0.4437], ["C", 0.6667, 0.3333, 0.4437], ["C", 0.8333, 0.6667, 0.4437], ["C", 0.8333, 0.1667, 0.4437], ["Si", 1.0, 0.5, 0.4], ["Si", 0.1667, 0.8333, 0.4], ["Si", 0.0, 0.0, 0.4], ["Si", 0.1667, 0.3333, 0.4], ["Si", 0.3333, 0.6667, 0.4], ["Si", 0.3333, 0.1667, 0.4], ["Si", 0.5, 0.5, 0.4], ["Si", 0.6667, 0.8333, 0.4], ["Si", 0.5, 1.0, 0.4], ["Si", 0.6667, 0.3333, 0.4], ["Si", 0.8333, 0.6667, 0.4], ["Si", 0.8333, 0.1667, 0.4], ["C", 0.1667, 0.6667, 0.3854], ["C", 0.3333, 0.0, 0.3854], ["C", 0.1667, 0.1667, 0.3854], ["C", 0.3333, 0.5, 0.3854], ["C", 0.5, 0.8333, 0.3854], ["C", 0.5, 0.3333, 0.3854], ["C", 0.6667, 0.6667, 0.3854], ["C", 0.8333, 0.0, 0.3854], ["C", 0.6667, 0.1667, 0.3854], ["C", 0.8333, 0.5, 0.3854], ["C", 0.0, 0.8333, 0.3854], ["C", 0.0, 0.3333, 0.3854], ["H", 0.1667, 0.6667, 0.3607], ["H", 0.3333, 0.0, 0.3607], ["H", 0.1667, 0.1667, 0.3607], ["H", 0.3333, 0.5, 0.3607], ["H", 0.5, 0.8333, 0.3607], ["H", 0.5, 0.3333, 0.3607], ["H", 0.6667, 0.6667, 0.3607], ["H", 0.8333, 0.0, 0.3607], ["H", 0.6667, 0.1667, 0.3607], ["H", 0.8333, 0.5, 0.3607], ["H", 0.0, 0.8333, 0.3607], ["H", 0.0, 0.3333, 0.3607], ["Si", 0.0049, 0.5029, 0.0002], ["Si", 0.1658, 0.834, 0.9996], ["Si", 0.9995, 0.997, 0.9993], ["Si", 0.1689, 0.3329, 0.9998], ["Si", 0.3357, 0.6706, 0.0012], ["Si", 0.3352, 0.1661, 0.9994], ["Si", 0.5004, 0.5023, 0.0006], ["Si", 0.6675, 0.836, 0.0006], ["Si", 0.4988, 0.0006, 0.9999], ["Si", 0.6693, 0.3426, 0.9973], ["Si", 0.8382, 0.6691, 0.9995], ["Si", 0.8401, 0.1689, 0.999], ["C", 0.1687, 0.6699, 0.0151], ["C", 0.3331, 0.0003, 0.0145], ["C", 0.1669, 0.1653, 0.0139], ["C", 0.3333, 0.501, 0.0146], ["C", 0.502, 0.8363, 0.0154], ["C", 0.5011, 0.3348, 0.0142], ["C", 0.6692, 0.6681, 0.0137], ["C", 0.8354, 0.0012, 0.0145], ["C", 0.6698, 0.1713, 0.0116], ["C", 0.8364, 0.502, 0.0139], ["C", 0.001, 0.8341, 0.0148], ["C", 0.0036, 0.3351, 0.0144], ["Si", 0.1669, 0.6674, 0.0582], ["Si", 0.333, 0.9999, 0.0579], ["Si", 0.1666, 0.1662, 0.0577], ["Si", 0.333, 0.4998, 0.0582], ["Si", 0.5003, 0.834, 0.0584], ["Si", 0.5003, 0.3333, 0.0578], ["Si", 0.6673, 0.6669, 0.0578], ["Si", 0.8338, 0.0004, 0.058], ["Si", 0.6674, 0.168, 0.0569], ["Si", 0.8336, 0.5002, 0.0577], ["Si", 0.0002, 0.8335, 0.0581], ["Si", 0.0007, 0.3335, 0.0579], ["C", 0.1667, 0.5, 0.0725], ["C", 0.3333, 0.8333, 0.0725], ["C", 0.1667, 1.0, 0.0725], ["C", 0.3333, 0.3333, 0.0725], ["C", 0.5, 0.6667, 0.0725], ["C", 0.5, 0.1667, 0.0725], ["C", 0.6667, 0.5, 0.0725], ["C", 0.8333, 0.8333, 0.0725], ["C", 0.6667, 1.0, 0.0725], ["C", 0.8333, 0.3333, 0.0725], ["C", 0.0, 0.6667, 0.0725], ["C", 0.0, 0.1667, 0.0725], ["Si", 0.1667, 0.5, 0.1162], ["Si", 0.3333, 0.8333, 0.1162], ["Si", 0.1667, 1.0, 0.1162], ["Si", 0.3333, 0.3333, 0.1162], ["Si", 0.5, 0.6667, 0.1162], ["Si", 0.5, 0.1667, 0.1162], ["Si", 0.6667, 0.5, 0.1162], ["Si", 0.8333, 0.8333, 0.1162], ["Si", 0.6667, 1.0, 0.1162], ["Si", 0.8333, 0.3333, 0.1162], ["Si", 0.0, 0.6667, 0.1162], ["Si", 0.0, 0.1667, 0.1162], ["C", 0.1667, 0.6667, 0.1308], ["C", 0.3333, 0.0, 0.1308], ["C", 0.1667, 0.1667, 0.1308], ["C", 0.3333, 0.5, 0.1308], ["C", 0.5, 0.8333, 0.1308], ["C", 0.5, 0.3333, 0.1308], ["C", 0.6667, 0.6667, 0.1308], ["C", 0.8333, 0.0, 0.1308], ["C", 0.6667, 0.1667, 0.1308], ["C", 0.8333, 0.5, 0.1308], ["C", 0.0, 0.8333, 0.1308], ["C", 0.0, 0.3333, 0.1308], ["Si", 0.1667, 0.6667, 0.1743], ["Si", 0.3333, 0.0, 0.1743], ["Si", 0.1667, 0.1667, 0.1743], ["Si", 0.3333, 0.5, 0.1743], ["Si", 0.5, 0.8333, 0.1743], ["Si", 0.5, 0.3333, 0.1743], ["Si", 0.6667, 0.6667, 0.1743], ["Si", 0.8333, 0.0, 0.1743], ["Si", 0.6667, 0.1667, 0.1743], ["Si", 0.8333, 0.5, 0.1743], ["Si", 0.0, 0.8333, 0.1743], ["Si", 0.0, 0.3333, 0.1743], ["C", 1.0, 0.5, 0.1887], ["C", 0.1667, 0.8333, 0.1887], ["C", 0.0, 0.0, 0.1887], ["C", 0.1667, 0.3333, 0.1887], ["C", 0.3333, 0.6667, 0.1887], ["C", 0.3333, 0.1667, 0.1887], ["C", 0.5, 0.5, 0.1887], ["C", 0.6667, 0.8333, 0.1887], ["C", 0.5, 1.0, 0.1887], ["C", 0.6667, 0.3333, 0.1887], ["C", 0.8333, 0.6667, 0.1887], ["C", 0.8333, 0.1667, 0.1887], ["Si", 1.0, 0.5, 0.2324], ["Si", 0.1667, 0.8333, 0.2324], ["Si", 0.0, 0.0, 0.2324], ["Si", 0.1667, 0.3333, 0.2324], ["Si", 0.3333, 0.6667, 0.2324], ["Si", 0.3333, 0.1667, 0.2324], ["Si", 0.5, 0.5, 0.2324], ["Si", 0.6667, 0.8333, 0.2324], ["Si", 0.5, 1.0, 0.2324], ["Si", 0.6667, 0.3333, 0.2324], ["Si", 0.8333, 0.6667, 0.2324], ["Si", 0.8333, 0.1667, 0.2324], ["C", 0.1667, 0.6667, 0.247], ["C", 0.3333, 0.0, 0.247], ["C", 0.1667, 0.1667, 0.247], ["C", 0.3333, 0.5, 0.247], ["C", 0.5, 0.8333, 0.247], ["C", 0.5, 0.3333, 0.247], ["C", 0.6667, 0.6667, 0.247], ["C", 0.8333, 0.0, 0.247], ["C", 0.6667, 0.1667, 0.247], ["C", 0.8333, 0.5, 0.247], ["C", 0.0, 0.8333, 0.247], ["C", 0.0, 0.3333, 0.247], ["H", 0.1667, 0.6667, 0.2717], ["H", 0.3333, 0.0, 0.2717], ["H", 0.1667, 0.1667, 0.2717], ["H", 0.3333, 0.5, 0.2717], ["H", 0.5, 0.8333, 0.2717], ["H", 0.5, 0.3333, 0.2717], ["H", 0.6667, 0.6667, 0.2717], ["H", 0.8333, 0.0, 0.2717], ["H", 0.6667, 0.1667, 0.2717], ["H", 0.8333, 0.5, 0.2717], ["H", 0.0, 0.8333, 0.2717], ["H", 0.0, 0.3333, 0.2717], ["Nb", 0.8239, 0.4743, 0.8022], ["O", 0.8514, 0.672, 0.6709], ["O", 0.3005, 0.0534, 0.8344], ["Ti", 0.344, 0.3428, 0.8675], ["O", 0.5827, 0.7547, 0.8351], ["Nb", 0.1155, 0.0149, 0.8229], ["N", 0.6711, 0.0331, 0.911], ["O", 0.1574, 0.8322, 0.9616], ["O", 0.8492, 0.6762, 0.9617], ["O", 0.9928, 0.9733, 0.6708], ["O", 0.672, 0.3764, 0.9603], ["O", 0.505, 0.7271, 0.9021], ["Ti", 0.3249, 0.0001, 0.9302], ["O", 0.7459, 0.372, 0.8983], ["Nb", 0.997, 0.3027, 0.7017], ["O", 0.6122, 0.0268, 0.7938], ["N", 0.4992, 0.4064, 0.9022], ["O", 0.7188, 0.5738, 0.8194], ["N", 0.1515, 0.9624, 0.7281], ["O", 0.3761, 0.3379, 0.7357], ["O", 0.8214, 0.2973, 0.788], ["Nb", 0.529, 0.8647, 0.6952], ["O", 0.6633, 0.3616, 0.671], ["O", 0.339, 0.6791, 0.9636], ["O", 0.4603, 0.1438, 0.7801], ["O", 0.8722, 0.1738, 0.9619], ["Nb", 0.6324, 0.1578, 0.8851], ["Ti", 0.759, 0.9484, 0.8155], ["Nb", 0.6686, 0.2085, 0.759], ["N", 0.5968, 0.0085, 0.7342], ["Nb", 0.6374, 0.6858, 0.7482], ["O", 0.4808, 0.4825, 0.6702], ["Ti", 0.9432, 0.1016, 0.8682], ["N", 0.8536, 0.8374, 0.7329], ["O", 0.9397, 0.9967, 0.9057], ["Nb", 0.3389, 0.0257, 0.6998], ["N", 0.3062, 0.8327, 0.7812], ["Nb", 0.1393, 0.7977, 0.7593], ["N", 0.495, 0.7144, 0.73], ["Nb", 0.363, 0.331, 0.9371], ["O", 0.4944, 0.5181, 0.78], ["N", 0.6452, 0.8062, 0.7796], ["Nb", 0.8302, 0.4862, 0.7036], ["O", 0.6573, 0.3855, 0.7723], ["Nb", 0.9686, 0.8263, 0.9278], ["N", 0.1361, 0.4803, 0.7239], ["Nb", 0.0029, 0.1764, 0.9304], ["Nb", 0.1764, 0.6351, 0.9335], ["O", 0.4823, 0.9885, 0.9623], ["N", 0.9571, 0.2428, 0.8965], ["O", 0.7898, 0.0876, 0.8453], ["N", 0.3413, 0.1661, 0.9592], ["Nb", 0.0601, 0.6652, 0.862], ["Nb", 0.4833, 0.3535, 0.7006], ["O", 0.4957, 0.1866, 0.721], ["Nb", 0.0035, 0.0128, 0.752], ["O", 0.8951, 0.0348, 0.7843], ["O", 0.0259, 0.511, 0.9628], ["Nb", 0.4764, 0.0526, 0.8233], ["Ti", 0.9816, 0.8332, 0.6987], ["O", 0.0527, 0.8903, 0.785], ["O", 0.1989, 0.5183, 0.9099], ["N", 0.2036, 0.1635, 0.7863], ["O", 0.1415, 0.3281, 0.6708], ["O", 0.0453, 0.6748, 0.9075], ["O", 0.3, 0.8225, 0.7217], ["N", 0.8098, 0.6824, 0.905], ["O", 0.2167, 0.2637, 0.906], ["O", 0.6147, 0.2245, 0.8399], ["N", 0.6613, 0.8523, 0.6717], ["O", 0.8486, 0.1818, 0.6708], ["N", 0.8152, 0.3239, 0.7248], ["O", 0.9926, 0.9852, 0.9612], ["O", 0.3876, 0.5176, 0.8565], ["O", 0.1639, 0.8482, 0.6707], ["N", 0.4643, 0.1259, 0.9021], ["O", 0.913, 0.4951, 0.8418], ["O", 0.9775, 0.6174, 0.7818], ["Nb", 0.5437, 0.8736, 0.9327], ["O", 0.4878, 0.4981, 0.9627], ["N", 0.0056, 0.6645, 0.7208], ["Nb", 0.4923, 0.8569, 0.7626], ["O", 0.434, 0.35, 0.8265], ["O", 0.1575, 0.9528, 0.9102], ["O", 0.3374, 0.6847, 0.6709], ["Nb", 0.431, 0.7448, 0.8637], ["Nb", 0.1607, 0.6306, 0.7002], ["O", 0.0655, 0.8221, 0.8437], ["O", 0.1755, 0.3216, 0.9613], ["N", 0.2329, 0.6746, 0.8532], ["Nb", 0.3969, 0.2871, 0.7795], ["N", 0.4707, 0.9895, 0.6721], ["O", 0.667, 0.5139, 0.7194], ["O", 0.6593, 0.8445, 0.9631], ["N", 0.3428, 0.1744, 0.6732], ["N", 0.9887, 0.492, 0.6728], ["Nb", 0.6977, 0.4883, 0.9207], ["O", 0.3403, 0.8315, 0.9166], ["Ti", 0.548, 0.5628, 0.8209], ["O", 0.1383, 0.1797, 0.8499], ["O", 0.0086, 0.164, 0.7271], ["O", 0.9061, 0.9378, 0.8378], ["N", 0.4953, 0.9472, 0.8564]]}, "structure_after_r2scan": {"lattice_angstrom": [[9.228, 5.328, 0.0], [-9.228, 5.328, 0.0], [0.0, 0.0, 43.333]], "sites_fractional": [["Si", 0.9969, 0.4969, 0.6322], ["Si", 0.1658, 0.8352, 0.6325], ["Si", 0.9983, 0.9956, 0.6334], ["Si", 0.1613, 0.3311, 0.6329], ["Si", 0.3347, 0.6685, 0.6319], ["Si", 0.3328, 0.167, 0.6326], ["Si", 0.4961, 0.4975, 0.6323], ["Si", 0.6679, 0.8355, 0.6322], ["Si", 0.4964, 0.9988, 0.6324], ["Si", 0.6649, 0.3358, 0.6329], ["Si", 0.8356, 0.6667, 0.633], ["Si", 0.8342, 0.1671, 0.6332], ["C", 0.1657, 0.6667, 0.6188], ["C", 0.3315, 0.0005, 0.6177], ["C", 0.1649, 0.1655, 0.6192], ["C", 0.3306, 0.4991, 0.6186], ["C", 0.4997, 0.8338, 0.6173], ["C", 0.4986, 0.3331, 0.6177], ["C", 0.6662, 0.6654, 0.6194], ["C", 0.8349, 0.001, 0.6183], ["C", 0.6657, 0.1674, 0.6195], ["C", 0.8321, 0.4995, 0.618], ["C", 0.9992, 0.832, 0.6175], ["C", 0.9982, 0.3328, 0.6173], ["Si", 0.1664, 0.6667, 0.5746], ["Si", 0.3328, 0.0, 0.5743], ["Si", 0.1661, 0.1661, 0.5749], ["Si", 0.3326, 0.4997, 0.5746], ["Si", 0.4999, 0.8335, 0.5741], ["Si", 0.4997, 0.333, 0.5743], ["Si", 0.6667, 0.6663, 0.5749], ["Si", 0.8339, 0.0004, 0.5747], ["Si", 0.6665, 0.1668, 0.575], ["Si", 0.8331, 0.4998, 0.5744], ["Si", 0.9998, 0.833, 0.5743], ["Si", 0.9996, 0.3331, 0.5743], ["C", 0.1667, 0.5, 0.5599], ["C", 0.3333, 0.8333, 0.5599], ["C", 0.1667, 1.0, 0.5599], ["C", 0.3333, 0.3333, 0.5599], ["C", 0.5, 0.6667, 0.5599], ["C", 0.5, 0.1667, 0.5599], ["C", 0.6667, 0.5, 0.5599], ["C", 0.8333, 0.8333, 0.5599], ["C", 0.6667, 1.0, 0.5599], ["C", 0.8333, 0.3333, 0.5599], ["C", 0.0, 0.6667, 0.5599], ["C", 0.0, 0.1667, 0.5599], ["Si", 0.1667, 0.5, 0.5162], ["Si", 0.3333, 0.8333, 0.5162], ["Si", 0.1667, 1.0, 0.5162], ["Si", 0.3333, 0.3333, 0.5162], ["Si", 0.5, 0.6667, 0.5162], ["Si", 0.5, 0.1667, 0.5162], ["Si", 0.6667, 0.5, 0.5162], ["Si", 0.8333, 0.8333, 0.5162], ["Si", 0.6667, 1.0, 0.5162], ["Si", 0.8333, 0.3333, 0.5162], ["Si", 0.0, 0.6667, 0.5162], ["Si", 0.0, 0.1667, 0.5162], ["C", 0.1667, 0.6667, 0.5016], ["C", 0.3333, 0.0, 0.5016], ["C", 0.1667, 0.1667, 0.5016], ["C", 0.3333, 0.5, 0.5016], ["C", 0.5, 0.8333, 0.5016], ["C", 0.5, 0.3333, 0.5016], ["C", 0.6667, 0.6667, 0.5016], ["C", 0.8333, 0.0, 0.5016], ["C", 0.6667, 0.1667, 0.5016], ["C", 0.8333, 0.5, 0.5016], ["C", 0.0, 0.8333, 0.5016], ["C", 0.0, 0.3333, 0.5016], ["Si", 0.1667, 0.6667, 0.4581], ["Si", 0.3333, 0.0, 0.4581], ["Si", 0.1667, 0.1667, 0.4581], ["Si", 0.3333, 0.5, 0.4581], ["Si", 0.5, 0.8333, 0.4581], ["Si", 0.5, 0.3333, 0.4581], ["Si", 0.6667, 0.6667, 0.4581], ["Si", 0.8333, 0.0, 0.4581], ["Si", 0.6667, 0.1667, 0.4581], ["Si", 0.8333, 0.5, 0.4581], ["Si", 0.0, 0.8333, 0.4581], ["Si", 0.0, 0.3333, 0.4581], ["C", 1.0, 0.5, 0.4437], ["C", 0.1667, 0.8333, 0.4437], ["C", 0.0, 0.0, 0.4437], ["C", 0.1667, 0.3333, 0.4437], ["C", 0.3333, 0.6667, 0.4437], ["C", 0.3333, 0.1667, 0.4437], ["C", 0.5, 0.5, 0.4437], ["C", 0.6667, 0.8333, 0.4437], ["C", 0.5, 1.0, 0.4437], ["C", 0.6667, 0.3333, 0.4437], ["C", 0.8333, 0.6667, 0.4437], ["C", 0.8333, 0.1667, 0.4437], ["Si", 1.0, 0.5, 0.4], ["Si", 0.1667, 0.8333, 0.4], ["Si", 0.0, 0.0, 0.4], ["Si", 0.1667, 0.3333, 0.4], ["Si", 0.3333, 0.6667, 0.4], ["Si", 0.3333, 0.1667, 0.4], ["Si", 0.5, 0.5, 0.4], ["Si", 0.6667, 0.8333, 0.4], ["Si", 0.5, 1.0, 0.4], ["Si", 0.6667, 0.3333, 0.4], ["Si", 0.8333, 0.6667, 0.4], ["Si", 0.8333, 0.1667, 0.4], ["C", 0.1667, 0.6667, 0.3854], ["C", 0.3333, 0.0, 0.3854], ["C", 0.1667, 0.1667, 0.3854], ["C", 0.3333, 0.5, 0.3854], ["C", 0.5, 0.8333, 0.3854], ["C", 0.5, 0.3333, 0.3854], ["C", 0.6667, 0.6667, 0.3854], ["C", 0.8333, 0.0, 0.3854], ["C", 0.6667, 0.1667, 0.3854], ["C", 0.8333, 0.5, 0.3854], ["C", 0.0, 0.8333, 0.3854], ["C", 0.0, 0.3333, 0.3854], ["H", 0.1667, 0.6667, 0.3607], ["H", 0.3333, 0.0, 0.3607], ["H", 0.1667, 0.1667, 0.3607], ["H", 0.3333, 0.5, 0.3607], ["H", 0.5, 0.8333, 0.3607], ["H", 0.5, 0.3333, 0.3607], ["H", 0.6667, 0.6667, 0.3607], ["H", 0.8333, 0.0, 0.3607], ["H", 0.6667, 0.1667, 0.3607], ["H", 0.8333, 0.5, 0.3607], ["H", 0.0, 0.8333, 0.3607], ["H", 0.0, 0.3333, 0.3607], ["Si", 0.0039, 0.5012, 0.0004], ["Si", 0.1648, 0.8319, 0.9995], ["Si", 0.9983, 0.9951, 0.9995], ["Si", 0.1671, 0.3306, 1.0], ["Si", 0.335, 0.6689, 0.0014], ["Si", 0.3348, 0.1647, 0.9994], ["Si", 0.5, 0.5006, 0.0009], ["Si", 0.666, 0.8348, 0.0004], ["Si", 0.498, 0.9993, 0.9997], ["Si", 0.6691, 0.3401, 0.9979], ["Si", 0.8364, 0.6665, 0.9995], ["Si", 0.8383, 0.1669, 0.9991], ["C", 0.168, 0.6682, 0.0151], ["C", 0.3324, 0.9988, 0.0142], ["C", 0.1664, 0.1638, 0.0138], ["C", 0.3326, 0.4992, 0.0144], ["C", 0.5012, 0.8351, 0.0153], ["C", 0.5007, 0.3334, 0.0142], ["C", 0.6683, 0.6673, 0.0136], ["C", 0.8343, 0.9996, 0.0143], ["C", 0.6689, 0.1692, 0.0117], ["C", 0.836, 0.5006, 0.014], ["C", 0.9999, 0.8321, 0.0146], ["C", 0.0022, 0.3332, 0.0142], ["Si", 0.1668, 0.6672, 0.0582], ["Si", 0.3328, 0.9996, 0.0579], ["Si", 0.1665, 0.1658, 0.0577], ["Si", 0.3327, 0.4994, 0.0581], ["Si", 0.5001, 0.8339, 0.0583], ["Si", 0.5001, 0.333, 0.0578], ["Si", 0.6672, 0.6668, 0.0578], ["Si", 0.8335, 1.0, 0.0579], ["Si", 0.6672, 0.1674, 0.057], ["Si", 0.8337, 0.5, 0.0577], ["Si", 0.9999, 0.833, 0.058], ["Si", 0.0004, 0.3331, 0.0579], ["C", 0.1667, 0.5, 0.0725], ["C", 0.3333, 0.8333, 0.0725], ["C", 0.1667, 1.0, 0.0725], ["C", 0.3333, 0.3333, 0.0725], ["C", 0.5, 0.6667, 0.0725], ["C", 0.5, 0.1667, 0.0725], ["C", 0.6667, 0.5, 0.0725], ["C", 0.8333, 0.8333, 0.0725], ["C", 0.6667, 1.0, 0.0725], ["C", 0.8333, 0.3333, 0.0725], ["C", 0.0, 0.6667, 0.0725], ["C", 0.0, 0.1667, 0.0725], ["Si", 0.1667, 0.5, 0.1162], ["Si", 0.3333, 0.8333, 0.1162], ["Si", 0.1667, 1.0, 0.1162], ["Si", 0.3333, 0.3333, 0.1162], ["Si", 0.5, 0.6667, 0.1162], ["Si", 0.5, 0.1667, 0.1162], ["Si", 0.6667, 0.5, 0.1162], ["Si", 0.8333, 0.8333, 0.1162], ["Si", 0.6667, 1.0, 0.1162], ["Si", 0.8333, 0.3333, 0.1162], ["Si", 0.0, 0.6667, 0.1162], ["Si", 0.0, 0.1667, 0.1162], ["C", 0.1667, 0.6667, 0.1308], ["C", 0.3333, 0.0, 0.1308], ["C", 0.1667, 0.1667, 0.1308], ["C", 0.3333, 0.5, 0.1308], ["C", 0.5, 0.8333, 0.1308], ["C", 0.5, 0.3333, 0.1308], ["C", 0.6667, 0.6667, 0.1308], ["C", 0.8333, 0.0, 0.1308], ["C", 0.6667, 0.1667, 0.1308], ["C", 0.8333, 0.5, 0.1308], ["C", 0.0, 0.8333, 0.1308], ["C", 0.0, 0.3333, 0.1308], ["Si", 0.1667, 0.6667, 0.1743], ["Si", 0.3333, 0.0, 0.1743], ["Si", 0.1667, 0.1667, 0.1743], ["Si", 0.3333, 0.5, 0.1743], ["Si", 0.5, 0.8333, 0.1743], ["Si", 0.5, 0.3333, 0.1743], ["Si", 0.6667, 0.6667, 0.1743], ["Si", 0.8333, 0.0, 0.1743], ["Si", 0.6667, 0.1667, 0.1743], ["Si", 0.8333, 0.5, 0.1743], ["Si", 0.0, 0.8333, 0.1743], ["Si", 0.0, 0.3333, 0.1743], ["C", 1.0, 0.5, 0.1887], ["C", 0.1667, 0.8333, 0.1887], ["C", 0.0, 0.0, 0.1887], ["C", 0.1667, 0.3333, 0.1887], ["C", 0.3333, 0.6667, 0.1887], ["C", 0.3333, 0.1667, 0.1887], ["C", 0.5, 0.5, 0.1887], ["C", 0.6667, 0.8333, 0.1887], ["C", 0.5, 1.0, 0.1887], ["C", 0.6667, 0.3333, 0.1887], ["C", 0.8333, 0.6667, 0.1887], ["C", 0.8333, 0.1667, 0.1887], ["Si", 1.0, 0.5, 0.2324], ["Si", 0.1667, 0.8333, 0.2324], ["Si", 0.0, 0.0, 0.2324], ["Si", 0.1667, 0.3333, 0.2324], ["Si", 0.3333, 0.6667, 0.2324], ["Si", 0.3333, 0.1667, 0.2324], ["Si", 0.5, 0.5, 0.2324], ["Si", 0.6667, 0.8333, 0.2324], ["Si", 0.5, 1.0, 0.2324], ["Si", 0.6667, 0.3333, 0.2324], ["Si", 0.8333, 0.6667, 0.2324], ["Si", 0.8333, 0.1667, 0.2324], ["C", 0.1667, 0.6667, 0.247], ["C", 0.3333, 0.0, 0.247], ["C", 0.1667, 0.1667, 0.247], ["C", 0.3333, 0.5, 0.247], ["C", 0.5, 0.8333, 0.247], ["C", 0.5, 0.3333, 0.247], ["C", 0.6667, 0.6667, 0.247], ["C", 0.8333, 0.0, 0.247], ["C", 0.6667, 0.1667, 0.247], ["C", 0.8333, 0.5, 0.247], ["C", 0.0, 0.8333, 0.247], ["C", 0.0, 0.3333, 0.247], ["H", 0.1667, 0.6667, 0.2717], ["H", 0.3333, 0.0, 0.2717], ["H", 0.1667, 0.1667, 0.2717], ["H", 0.3333, 0.5, 0.2717], ["H", 0.5, 0.8333, 0.2717], ["H", 0.5, 0.3333, 0.2717], ["H", 0.6667, 0.6667, 0.2717], ["H", 0.8333, 0.0, 0.2717], ["H", 0.6667, 0.1667, 0.2717], ["H", 0.8333, 0.5, 0.2717], ["H", 0.0, 0.8333, 0.2717], ["H", 0.0, 0.3333, 0.2717], ["Nb", 0.8393, 0.4648, 0.8013], ["O", 0.8553, 0.669, 0.671], ["O", 0.3049, 0.0391, 0.8339], ["Ti", 0.3516, 0.3255, 0.8692], ["O", 0.5922, 0.7358, 0.8348], ["Nb", 0.1193, 0.9957, 0.823], ["N", 0.6665, 0.0285, 0.9102], ["O", 0.1554, 0.828, 0.9614], ["O", 0.8443, 0.6694, 0.9614], ["O", 0.9956, 0.9708, 0.6709], ["O", 0.6708, 0.3695, 0.9607], ["O", 0.5038, 0.7214, 0.9025], ["Ti", 0.3245, 0.9964, 0.9296], ["O", 0.7421, 0.3655, 0.8998], ["Nb", 0.9987, 0.2987, 0.7015], ["O", 0.6188, 0.0157, 0.7937], ["N", 0.5004, 0.3998, 0.9032], ["O", 0.7339, 0.5605, 0.8194], ["N", 0.1581, 0.9559, 0.728], ["O", 0.3877, 0.3369, 0.736], ["O", 0.8281, 0.2831, 0.7877], ["Nb", 0.5319, 0.8577, 0.6945], ["O", 0.6644, 0.3576, 0.671], ["O", 0.3391, 0.6771, 0.9638], ["O", 0.4745, 0.143, 0.7799], ["O", 0.8658, 0.1691, 0.9615], ["Nb", 0.6315, 0.1587, 0.8852], ["Ti", 0.7665, 0.9288, 0.8172], ["Nb", 0.6774, 0.2023, 0.7582], ["N", 0.6047, 0.0055, 0.7338], ["Nb", 0.6488, 0.6829, 0.7478], ["O", 0.4797, 0.4773, 0.6703], ["Ti", 0.9524, 0.0923, 0.8687], ["N", 0.8645, 0.8366, 0.7329], ["O", 0.9366, 0.9869, 0.9061], ["Nb", 0.3445, 0.0239, 0.6996], ["N", 0.3207, 0.8348, 0.7818], ["Nb", 0.1502, 0.7921, 0.7596], ["N", 0.5045, 0.711, 0.7299], ["Nb", 0.359, 0.3293, 0.938], ["O", 0.5112, 0.5136, 0.7808], ["N", 0.6591, 0.8035, 0.779], ["Nb", 0.8385, 0.4862, 0.7027], ["O", 0.6782, 0.3864, 0.771], ["Nb", 0.9675, 0.8194, 0.9276], ["N", 0.1434, 0.4774, 0.7226], ["Nb", 0.9974, 0.1663, 0.9316], ["Nb", 0.1755, 0.6303, 0.9342], ["O", 0.4811, 0.9883, 0.962], ["N", 0.964, 0.234, 0.8963], ["O", 0.7977, 0.0712, 0.8453], ["N", 0.3389, 0.1646, 0.9589], ["Nb", 0.0625, 0.6466, 0.862], ["Nb", 0.4902, 0.3529, 0.7003], ["O", 0.5008, 0.1818, 0.7206], ["Nb", 0.0182, 0.0175, 0.7526], ["O", 0.9081, 0.0221, 0.786], ["O", 0.0234, 0.5078, 0.963], ["Nb", 0.4796, 0.0307, 0.8229], ["Ti", 0.9859, 0.8327, 0.6986], ["O", 0.0593, 0.877, 0.7844], ["O", 0.2008, 0.5137, 0.911], ["N", 0.2096, 0.1507, 0.7851], ["O", 0.1426, 0.3245, 0.6705], ["O", 0.045, 0.6657, 0.9069], ["O", 0.3077, 0.8159, 0.7218], ["N", 0.8114, 0.6778, 0.9043], ["O", 0.2216, 0.2575, 0.9047], ["O", 0.6158, 0.2065, 0.8404], ["N", 0.6635, 0.8465, 0.6714], ["O", 0.8497, 0.1768, 0.6707], ["N", 0.8225, 0.3217, 0.724], ["O", 0.9912, 0.9829, 0.9613], ["O", 0.3944, 0.5006, 0.8563], ["O", 0.1677, 0.8435, 0.6709], ["N", 0.4564, 0.1196, 0.8998], ["O", 0.9189, 0.4763, 0.8418], ["O", 0.9985, 0.6054, 0.7816], ["Nb", 0.5408, 0.8714, 0.9326], ["O", 0.4885, 0.4958, 0.9627], ["N", 0.0091, 0.6574, 0.7209], ["Nb", 0.5039, 0.8527, 0.7622], ["O", 0.4431, 0.3363, 0.8259], ["O", 0.1548, 0.9444, 0.9095], ["O", 0.3402, 0.679, 0.6705], ["Nb", 0.4314, 0.7167, 0.863], ["Nb", 0.1656, 0.6281, 0.6997], ["O", 0.0707, 0.8025, 0.8423], ["O", 0.1723, 0.317, 0.9611], ["N", 0.2338, 0.6525, 0.8532], ["Nb", 0.4038, 0.2784, 0.7802], ["N", 0.4739, 0.9825, 0.672], ["O", 0.6726, 0.5117, 0.7187], ["O", 0.6572, 0.8438, 0.9628], ["N", 0.3454, 0.1681, 0.673], ["N", 0.9909, 0.4877, 0.6725], ["Nb", 0.6987, 0.4869, 0.9225], ["O", 0.3368, 0.8274, 0.9174], ["Ti", 0.5609, 0.5464, 0.8216], ["O", 0.1438, 0.1612, 0.8498], ["O", 0.0127, 0.1609, 0.7275], ["O", 0.9115, 0.918, 0.839], ["N", 0.4926, 0.9195, 0.8542]]}, "definitions": "The barrier for holes is the channel's valence edge less the insulator's, and that for electrons is the insulator's conduction edge less the channel's. By our own rule, the glass's valence edge passes over one filled level for every 20 anions, which in oxides usually puts it 0.2 to 0.7 eV under the highest, and with nitrogen can put it further. Its conduction edge passes over up to as many empty levels that are spread over fewer than ten atoms.", "run_times": ["r²SCAN and HSE06 on the channel's crystal (8 atoms): 8 s on 16 vCPUs (Intel Xeon).", "melt, quench and vibrations of the glass with PET-MAD, 6 runs (108 atoms): 1,776 to 2,561 s each on 4 vCPUs (AMD EPYC).", "r²SCAN relaxation of the glass in the DFT code, 6 runs (108 atoms): 323 to 828 s each on 16 vCPUs (AMD EPYC, Intel Xeon).", "levels of the glass in the DFT code, once with HSE06 and twice with dielectric-dependent PBE0, 6 runs (108 atoms): 429 to 941 s each on 16 vCPUs (AMD EPYC, Intel Xeon).", "melt and quench of the insulator on the channel with PET-MAD, 10 runs (271 atoms): 695 to 1,587 s each on 16 vCPUs (AMD EPYC, Intel Xeon).", "r²SCAN relaxation of the stack in the DFT code, 10 runs (367 atoms): 182 to 690 s each on 16 vCPUs (AMD EPYC, Intel Xeon)."]}